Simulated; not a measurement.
{"material": "amorphous Sb₄₄Te₅₆", "family": "selector and phase-change alloys", "design": {"base": "Sb", "second": "Te", "second_percent": 56, "third": null, "third_percent": 0, "fourth": null, "fourth_percent": 0}, "nominal_atomic_percent": {"Sb": 44.0, "Te": 56.0}, "method": "One cell of this glass, which learned potentials quenched from the melt and DFT then relaxed. One cell's values scatter about the glass's. The melts were cooled under a load, which was chosen to bring six trial glasses near their measured densities. So fast a quench leaves more disorder than a real glass has, and the composition may really crystallise or unmix. VASP then calculated the cells in r²SCAN+rVV10 at one k-point, without spin. A cell counts as relaxed if no force is over 0.15 eV/Å. A learned potential proposes how the ions follow a strain or a field, and directions in which it slides are pinned. That can leave one cell's modulus a fifth too high. The moduli are Voigt's averages, an upper bound. Neighbours are counted within 0.4 Å of the sum of their covalent radii but not across four-membered rings, and their means are over the atoms. The mean bond length averages each kind of bond's median. The formation energy is from the elements' crystals and molecules, whose runs had their own cutoff and k-meshes, with no correction. The electrons' responses are plain r²SCAN's. The spectrum is of independent electrons on a finer mesh, with the empty bands raised by HSE06's shift. Tauc's line is fitted where α is 100,000 to 400,000 per cm. The index is at 1550 nm, from that spectrum alone. The index leaves out the defects' absorption, below the Tauc gap or under 0.25 eV in r²SCAN. A nearly gapless cell's index can be a fifth from the others'.", "check_against_measurements": {"summary": "Against measurements on chalcogenide films and glasses, this method's mean error, and its root-mean-square error in a change, were: density 3% low and 4% (32 cases, and 1 with no value); Young's modulus 14% low and 20% (32 cases); index 7% high and 11% (18 cases); dielectric constant κ 4% high and 24% (8 cases, and 2 with no value); Tauc gap 22% low and 29% (27 cases). Over amorphous materials of all sorts, they were 1% high and 2% for 50 bond lengths, and 1% high and 13% for 53 coordination numbers. Between like materials the Tauc gap did no better than predicting no change. There were too few cases to judge dielectric constant κ. No formation energy or thermal conductivity was compared.", "properties": {"density": {"bar": "met", "least_change_taken_as_resolved": "10%"}, "Young's modulus": {"bar": "missed, with an error in a change of 20%, against a bar of 13% and 44% for predicting no change", "least_change_taken_as_resolved": "22%"}, "refractive index": {"bar": "missed, with an error in a change of 11%, against a bar of 3.5% and 22% for predicting no change", "least_change_taken_as_resolved": "13%"}, "mean bond length": {"bar": "missed, with an error in a change of 2.7% among films, against a bar of 2% and 22% for predicting no change", "least_change_taken_as_resolved": "4%"}, "mean coordination number": {"bar": "missed, with an error in a change of 13% (15% among films), against a bar of 10% and 69% for predicting no change", "least_change_taken_as_resolved": "17%"}}, "failed": {"Tauc gap, between like materials": "an error in a change of 29%, against a bar of 9% and 24% for predicting no change"}}, "atoms_in_the_cell": {"Sb": 44, "Te": 56}, "density_g_per_cm3": 5.909, "youngs_modulus_gpa": 20.469, "mean_coordination": 2.52, "mean_bond_length_angstrom": 2.884, "formation_energy_ev_per_atom": 0.012, "bulk_modulus_gpa": 18.243, "shear_modulus_gpa": 7.795, "failures": [], "structure_from_the_learned_potential": {"cubic_cell_side_angstrom": 14.921, "positions_angstrom": {"Sb": [[14.076, 0.821, 1.401], [8.087, 14.186, 4.077], [0.472, 10.193, 6.157], [5.874, 12.417, 6.622], [0.078, 4.776, 6.59], [6.121, 9.461, 14.028], [1.964, 3.464, 14.399], [2.937, 5.66, 12.737], [6.008, 2.903, 4.605], [9.894, 0.442, 6.088], [11.403, 4.021, 8.737], [12.501, 8.471, 0.87], [11.665, 13.841, 12.329], [3.973, 4.352, 9.834], [6.929, 5.401, 0.516], [8.168, 8.202, 3.306], [13.751, 11.727, 12.323], [2.511, 12.037, 5.281], [7.638, 4.239, 9.319], [10.063, 7.701, 14.311], [8.584, 8.345, 10.305], [13.695, 14.437, 7.178], [5.923, 9.949, 8.141], [2.83, 1.083, 6.296], [12.867, 6.364, 11.979], [10.244, 12.373, 8.844], [1.894, 14.422, 14.071], [7.492, 14.361, 12.849], [1.994, 7.901, 14.55], [11.576, 0.27, 9.727], [0.681, 9.324, 2.257], [10.516, 3.019, 12.542], [12.235, 8.596, 5.736], [10.871, 4.527, 4.647], [0.107, 12.296, 8.577], [1.213, 7.725, 9.63], [1.698, 7.976, 4.649], [2.93, 5.626, 2.837], [5.114, 0.483, 9.627], [5.223, 10.705, 2.852], [11.722, 0.418, 3.778], [3.78, 8.351, 10.865], [14.06, 3.351, 2.834], [5.379, 0.365, 1.406]], "Te": [[9.207, 9.876, 7.901], [12.646, 2.82, 6.113], [6.758, 6.915, 12.968], [8.136, 3.064, 14.221], [7.591, 1.943, 2.355], [13.805, 10.891, 3.934], [6.8, 13.045, 0.424], [9.375, 6.018, 2.007], [4.249, 3.8, 1.069], [8.04, 11.471, 5.029], [10.898, 9.102, 11.853], [1.922, 0.561, 1.797], [13.765, 6.63, 4.36], [6.707, 10.489, 10.871], [7.861, 7.129, 5.953], [10.694, 0.609, 14.33], [11.558, 12.74, 6.179], [12.745, 10.835, 9.409], [0.595, 14.285, 4.945], [6.102, 3.331, 11.51], [4.855, 13.976, 3.893], [0.23, 5.358, 1.085], [10.17, 13.519, 2.335], [4.861, 8.191, 1.353], [14.55, 1.118, 13.498], [8.68, 9.969, 0.428], [7.49, 14.113, 8.155], [12.24, 4.742, 14.196], [2.804, 10.072, 12.941], [1.839, 3.524, 4.375], [14.682, 12.076, 0.131], [8.593, 3.219, 5.917], [2.446, 6.364, 7.514], [9.044, 1.313, 10.308], [5.992, 6.547, 8.995], [4.422, 9.264, 5.148], [9.774, 5.411, 10.868], [2.49, 11.554, 2.367], [5.125, 13.282, 11.667], [9.304, 12.273, 11.977], [0.485, 13.669, 11.065], [11.057, 2.756, 2.255], [14.256, 8.454, 13.352], [4.99, 2.852, 7.55], [5.511, 5.655, 4.256], [0.62, 5.276, 11.133], [12.034, 11.215, 0.349], [13.074, 2.573, 10.536], [10.422, 6.634, 6.953], [3.238, 13.822, 8.122], [3.167, 10.366, 8.939], [10.703, 9.437, 3.495], [13.205, 6.2, 8.543], [2.491, 1.819, 10.704], [3.891, 1.394, 13.226], [0.894, 2.174, 8.08]]}}, "structure_relaxed_by_dft": {"cubic_cell_side_angstrom": 15.202, "positions_angstrom": {"Sb": [[14.161, 1.325, 1.484], [8.663, 14.276, 3.756], [0.633, 10.394, 6.404], [6.118, 12.803, 6.711], [15.188, 5.001, 6.901], [6.334, 9.314, 14.295], [1.789, 3.711, 14.749], [2.986, 5.844, 13.128], [6.059, 2.866, 4.637], [10.055, 0.121, 6.13], [11.614, 3.999, 8.984], [12.769, 8.52, 0.756], [11.806, 14.078, 12.752], [4.059, 4.49, 9.949], [6.962, 5.331, 0.354], [8.304, 8.159, 3.351], [13.944, 11.987, 12.73], [2.509, 12.306, 5.303], [7.837, 4.266, 9.455], [10.271, 7.668, 14.6], [8.859, 8.546, 10.336], [14.018, 14.775, 7.351], [6.13, 10.236, 8.195], [2.812, 1.071, 6.469], [13.044, 6.656, 12.154], [10.777, 12.479, 9.048], [1.813, 14.837, 14.509], [7.675, 14.691, 12.943], [2.249, 8.129, 14.886], [12.141, 0.2, 10.177], [0.653, 9.564, 2.476], [10.7, 3.053, 12.766], [12.319, 8.779, 5.962], [10.719, 4.431, 4.744], [0.171, 12.636, 8.781], [1.155, 7.906, 9.915], [1.867, 8.255, 4.809], [2.941, 5.652, 2.938], [5.091, 0.62, 9.859], [5.579, 11.414, 3.035], [12.357, 0.601, 3.816], [3.776, 8.598, 11.019], [14.217, 3.813, 3.044], [5.474, 0.284, 1.237]], "Te": [[9.566, 10.119, 8.007], [12.78, 3.049, 6.136], [7.172, 6.878, 13.132], [8.324, 3.041, 14.389], [7.443, 2.112, 2.241], [14.042, 10.974, 4.254], [7.178, 13.449, 0.304], [9.383, 5.978, 1.852], [4.061, 3.706, 1.218], [8.066, 11.647, 4.803], [11.073, 9.158, 12.053], [1.648, 0.625, 1.945], [14.304, 6.954, 4.801], [6.928, 10.56, 10.988], [8.042, 7.208, 6.026], [10.866, 0.707, 14.646], [11.799, 12.913, 6.397], [13.211, 10.942, 9.562], [0.471, 14.487, 5.046], [6.167, 3.216, 11.494], [5.017, 14.205, 3.79], [0.251, 5.636, 1.18], [11.117, 13.6, 2.546], [4.85, 8.057, 1.173], [14.837, 1.109, 13.603], [8.75, 9.948, 0.487], [7.985, 14.433, 8.094], [12.313, 5.041, 14.39], [2.82, 10.266, 13.102], [1.602, 3.703, 4.571], [14.468, 12.491, 0.339], [8.574, 2.974, 6.036], [2.381, 6.558, 7.771], [9.581, 1.334, 10.335], [6.088, 6.477, 9.154], [4.607, 9.819, 5.171], [9.94, 5.438, 11.007], [2.398, 11.795, 2.457], [5.306, 13.661, 11.761], [9.452, 12.557, 12.245], [0.198, 14.031, 11.305], [11.178, 2.756, 2.352], [14.535, 8.611, 13.628], [4.79, 2.986, 7.605], [5.523, 5.601, 4.321], [0.714, 5.53, 11.465], [12.002, 11.175, 0.199], [13.449, 2.686, 10.774], [10.573, 6.646, 7.066], [3.435, 14.051, 8.187], [3.41, 10.629, 9.066], [10.886, 9.298, 3.57], [13.305, 6.314, 8.841], [2.6, 1.753, 10.996], [3.837, 1.557, 13.598], [0.834, 1.987, 8.266]]}}, "run_times": ["melt and quench on a learned NEP in LAMMPS, and an anneal on PET-MAD-S 1.6, 6 runs (100 atoms): 872 to 1,255 s each on 4 vCPUs (AMD EPYC, Intel Xeon).", "r²SCAN+rVV10 relaxation in VASP, 6 runs (100 atoms): 912 to 1,664 s each on 16 vCPUs (AMD EPYC, Intel Xeon).", "r²SCAN response to a field in VASP (100 atoms): 2,265 s on 16 vCPUs (Intel Xeon).", "r²SCAN+rVV10 force constants in VASP (100 atoms): 594 s on 16 vCPUs (Intel Xeon).", "r²SCAN+rVV10 elastic constants in VASP, 6 runs (100 atoms): 892 to 1,407 s each on 16 vCPUs (AMD EPYC, Intel Xeon).", "HSE06 levels in VASP, 4 runs (100 atoms): 155 to 217 s each on 16 vCPUs (AMD EPYC, Intel Xeon).", "r²SCAN optical spectrum in VASP, 4 runs (100 atoms): 414 to 1,736 s each on 16 vCPUs (AMD EPYC, Intel Xeon).", "r²SCAN response to a field in VASP, with no result, 3 runs: 61 to 6,497 s each on 16 vCPUs (AMD EPYC, Intel Xeon)."]}